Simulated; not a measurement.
{"formula": "NaYSiO4", "space_group": "Pnma", "property": "lattice thermal conductivity", "of": {"temperature_K": 600}, "method": {"name": "the phonons' Boltzmann equation with three-phonon, four-phonon and isotope scattering, and wave-like tunnelling between branches, on forces from r²SCAN", "program": "The DFT code, phono3py 4.13 and FourPhonon 1.3, with our own scripts for the force constants", "known_error": "In our test of r²SCAN near 300 K on 44 crystals that are bonded in three dimensions, it lay typically 13% above single crystals' measured values and 50% above polycrystals', and one in ten was off by a factor of 2."}, "notes": ["The conductivity is a mean over directions, for the perfect lattice as it is at 0 K, whether or not that survives to this temperature.", "The force constants were fitted to the forces in 50 randomly displaced supercells, with Born charges found by perturbation theory with r²SCAN.", "The strongest bonds set the cubic forces' share, which says little of a loosely held atom.", "The carriers' medians are weighted by the heat that each mode carries, and that of the free path needn't be the product of the other two. These medians follow whichever modes still carry the heat, so more scattering can raise them.", "Branches are counted from the lowest at each wavevector.", "The phonons' mesh has 189 wavevectors, and a listed mode's share of the heat is that of all its equivalent wavevectors together. The modes nearest Γ also stand for the longer waves that the mesh misses, so their shares, and those of the lowest frequencies, depend on the mesh.", "Tunnelling between branches is in the conductivity, and is left out of the shares of the heat and of the medians.", "An element's sites are numbered in the order in which the structure lists them.", "Wavevectors q are in the reciprocal axes of the conventional cell.", "The remaining notes are on the crystal's structure and ground state.", "The gap in r²SCAN is typically 20 to 30% too narrow, by our tests."], "caution": "The crystal's structure or ground state is in some doubt; see the notes after the results.", "structure": {"cell": {"a": 11.157, "b": 6.413, "c": 5.125}, "sites": [["Na", "4a", 0, 0, 0], ["Y", "4c", 0.2197, 0.25, 0.499], ["Si", "4c", 0.401, 0.25, 0.9367], ["O", "4c", 0.038, 0.25, 0.6698], ["O", "4c", 0.388, 0.25, 0.2498], ["O", "8d", 0.1704, 0.552, 0.2971]], "relaxed_in": "r²SCAN", "starting_structure": "a measured one from the Crystallography Open Database"}, "values": {"conductivity_W_per_m_K": 2.9, "conductivity_by_axis_W_per_m_K": {"a": 2.5, "b": 3.3, "c": 2.8}, "isotopically_pure_conductivity_W_per_m_K": 2.9, "conductivity_in_100_nm_grains_W_per_m_K": 2.4, "conductivity_by_axis_within_one_100_nm_grain_W_per_m_K": {"a": 2.2, "b": 2.7, "c": 2.4}, "frequency_below_which_heat_is_carried_in_100_nm_grains_cm-1": {"50%": 85, "90%": 278}, "percent_of_heat_by_the_lowest_three_branches_in_100_nm_grains": 59, "lattice_thermal_diffusivity_mm2_per_s": 1.0, "isochoric_heat_capacity_MJ_per_m3_K": 2.85, "heat_carriers": {"median_free_path_nm": 12, "median_speed_km_per_s": 3.4, "median_lifetime_ps": 3.4, "percent_of_heat_capacity_that_carries_half_the_heat": 0.88}, "frequency_below_which_heat_is_carried_cm-1": {"50%": 70, "90%": 216}, "percent_of_heat_by_frequency_cm-1": {"0 to 100": 70, "100 to 200": 19, "200 to 300": 3, "300 to 400": 1, "400 to 500": 1, "500 to 600": 1, "over 600": 4}, "percent_of_heat_by_branch": {"1": 27, "2": 23, "3": 15, "4": 5, "5": 5, "6": 2, "7 to 84": 22}, "modes_that_carry_the_most_heat": [{"branch": 3, "at": "q = (0, 1/7, 0)", "equivalent_wavevectors": 2, "frequency_cm-1": 50, "speed_km_per_s": 6.4, "lifetime_ps": 14, "percent_of_heat": 4.7}, {"branch": 1, "at": "q = (0, 1/7, 1/9)", "equivalent_wavevectors": 4, "frequency_cm-1": 39, "speed_km_per_s": 3.7, "lifetime_ps": 22, "percent_of_heat": 4.4}, {"branch": 2, "at": "q = (1/3, 0, 1/9)", "equivalent_wavevectors": 4, "frequency_cm-1": 45, "speed_km_per_s": 3.6, "lifetime_ps": 14, "percent_of_heat": 3.2}, {"branch": 1, "at": "q = (1/3, 1/7, 1/9)", "equivalent_wavevectors": 8, "frequency_cm-1": 52, "speed_km_per_s": 3.5, "lifetime_ps": 8.0, "percent_of_heat": 3.0}, {"branch": 1, "at": "q = (1/3, 1/7, 0)", "equivalent_wavevectors": 4, "frequency_cm-1": 45, "speed_km_per_s": 3.5, "lifetime_ps": 13, "percent_of_heat": 3.0}, {"branch": 3, "at": "q = (0, 0, 1/9)", "equivalent_wavevectors": 2, "frequency_cm-1": 49, "speed_km_per_s": 6.6, "lifetime_ps": 8.9, "percent_of_heat": 2.9}, {"branch": 2, "at": "q = (1/3, 1/7, 1/9)", "equivalent_wavevectors": 8, "frequency_cm-1": 54, "speed_km_per_s": 3.5, "lifetime_ps": 6.6, "percent_of_heat": 2.5}, {"branch": 2, "at": "q = (0, 1/7, 0)", "equivalent_wavevectors": 2, "frequency_cm-1": 29, "speed_km_per_s": 3.8, "lifetime_ps": 21, "percent_of_heat": 2.5}], "heat_capacity_weighted_anharmonic_linewidth_percent_of_frequency": 3.6, "cubic_forces_at_classical_thermal_displacements_percent_of_harmonic": 21, "four_phonon_percent_of_heat_carrying_phonons_scattering": 12, "tunnelling_percent_of_conductivity": 18}, "ground_state": {"method": "r²SCAN", "program": "dft", "energy_above_hull_meV_per_atom": 0, "magnetic_order": "none"}, "notes_on_the_results": {"notes": ["The conductivity would be 13% higher without four-phonon scattering, and unchanged in the relaxation-time approximation.", "Our own correction for the longest sound waves, which phono3py's mesh samples poorly, gives 12% of the conductivity.", "The grains' walls are taken to scatter every phonon. The conductivity in grains includes 0.52 W/(m K) of tunnelling, which was calculated again with the walls' scattering added to the modes' widths. The values by axis within one grain include tunnelling.", "Tunnelling isn't calculated again for the mean values without four-phonon scattering and with one isotope of each element, but is held at 0.52 W/(m K).", "By the fitted force constants, the lowest optical mode at Γ is 88 cm⁻¹, moving the atoms mostly along b, with 74% of its kinetic energy on Y and 18% on O (17% on O3); and the lowest mode of the waves that double the cell, at q = (1/2, 0, 0), is 55 cm⁻¹, moving the atoms mostly along b, with 49% of its kinetic energy on Y, 28% on O (16% on O3), 12% on Si and 11% on Na. A mode can be low because its atoms are heavy, so these shares needn't show which atom is held most loosely.", "A separate calculation of its harmonic spectrum, by frozen waves, found no imaginary mode at its own wavevectors.", "The remaining notes are on the crystal's structure and ground state.", "The crystal's relaxation began in space group Pna2_1 with 28 atoms in the primitive cell, and ended within 0.03 Å of the higher symmetry of space group Pnma.", "Learned potentials relaxed some other structures of this formula and put them higher, and DFT didn't calculate them, so one may still be lower."]}, "run_times": {"this_property": ["Drawing of randomly displaced supercells: 2 s on 4 vCPUs (AMD EPYC).", "r²SCAN single point, 48 runs: from 6 s (84 atoms, 4 k-points) to 26 s (140 atoms, 4 k-points) on 16 vCPUs (AMD EPYC), summing to 11 min.", "r²SCAN single point, 6 runs: from 17 s to 18 s (both of those: 84 atoms, 2 k-points) on 4 vCPUs (AMD EPYC), summing to 1.8 min.", "r²SCAN DFPT permittivity and Born charges with their ground state (28 atoms, 24 k-points, further k-points of its own for the field's response): 19 s on 16 vCPUs (AMD EPYC).", "phono3py and FourPhonon, phonon Boltzmann transport with three-phonon scattering and randomly sampled four-phonon processes, after a fit of force constants to given forces (28 atoms, 189 three-phonon q-points): 7.1 min on 16 vCPUs (AMD EPYC).", "Together these used 5.0 vCPU-hours."]}}